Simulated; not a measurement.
{"formula": "Li2SeO4", "space_group": "R-3", "property": "phonon spectrum", "method": {"name": "harmonic phonons by finite displacements in r²SCAN", "program": "The DFT code for the forces and phonopy 4.13 for the interpolation, with our own scripts for the force constants and sums", "known_error": "In our tests of r²SCAN on insulators without moments, the highest optical frequency at Γ, without any longitudinal shift, was typically 1.3% from the measured one (91 crystals) and the entropy at 298 K 1.2% (62), with nine in ten within about 6 and 4%, but one soft polar mode was 30% too low."}, "notes": ["The force constants are from frozen waves at 4 distinct wavevectors, on a superlattice that is at least 17 Å across.", "The LO–TO splitting is from Born charges and ε∞ found by perturbation theory with r²SCAN.", "The optical frequencies at Γ are without the shift of the longitudinal modes.", "The sums over the modes are given whether or not the crystal survives to each temperature, and leave out anharmonicity and thermal expansion.", "An instability between the calculated wavevectors could be missed, as could a weak one to a uniform strain.", "The Debye temperature is that of a Debye spectrum with the same mean frequency, and can lie far from the usual one, which rests on the sound waves.", "The dispersion's lines are in the reciprocal axes of the conventional cell, and run from Γ up to the wave that doubles the primitive cell. A point with * is interpolated, which is least sure for the lowest branches, and can make a real mode imaginary. At ζ = 0 the longitudinal modes have their shift for that direction. Only the lowest and the highest modes are listed, and … stands for the rest.", "Wavevectors q are in the reciprocal axes of the conventional cell. After ≡ comes the shortest equivalent one.", "The remaining notes are on the crystal's structure and ground state.", "The gap in r²SCAN is typically 20 to 30% too narrow, by our tests."], "values": {"has_imaginary_modes": false, "highest_frequency_cm-1": 945, "optical_frequencies_at_gamma_cm-1": [70, 70, 71, 78, 93, 93, 94, 94, 106, 111, 116, 116, 118, 118, 128, 128, 131, 131, 140, 140, 143, 143, 164, 164, 165, 166, 166, 180, 180, 198, 213, 213, 230, 295, 303, 314, 314, 314, 314, 317, 323, 325, 325, 335, 335, 337, 344, 345, 345, 352, 352, 360, 365, 365, 367, 367, 369, 377, 377, 390, 390, 390, 395, 410, 421, 421, 426, 432, 432, 432, 440, 442, 442, 455, 455, 456, 456, 466, 467, 472, 472, 488, 488, 492, 492, 497, 501, 501, 501, 510, 513, 514, 514, 519, 531, 531, 539, 542, 542, 857, 861, 862, 862, 867, 867, 870, 872, 872, 874, 874, 877, 877, 882, 882, 888, 889, 889, 904, 908, 908, 916, 917, 917], "highest_longitudinal_frequency_at_gamma_cm-1": 945, "frequencies_at_zone_boundary_cm-1": {"q = (0, 1/2, 1) ≡ (1/2, 1/2, 0)": [41, 54, 63, 66, 79, 84, 86, 86, 90, 93, 98, 101, 102, 106, 116, 119, 124, 125, 131, 136, 137, 140, 144, 148, 155, 157, 161, 163, 165, 166, 181, 187, 193, 218, 219, 238, 292, 297, 301, 302, 302, 305, 318, 323, 324, 326, 332, 335, 338, 340, 342, 347, 348, 352, 356, 357, 361, 362, 372, 374, 376, 378, 383, 394, 406, 410, 412, 424, 429, 429, 431, 436, 440, 442, 443, 447, 455, 460, 463, 464, 467, 469, 472, 476, 483, 483, 492, 496, 498, 499, 501, 504, 509, 510, 521, 524, 529, 536, 542, 542, 548, 548, 860, 860, 863, 863, 866, 867, 869, 871, 874, 877, 878, 878, 879, 880, 882, 887, 888, 888, 903, 914, 916, 921, 935, 935], "q = (1/2, 0, 1/2)": [53, 53, 64, 64, 79, 85, 87, 88, 90, 93, 101, 103, 107, 107, 122, 123, 126, 127, 130, 130, 136, 137, 143, 145, 153, 157, 157, 161, 162, 171, 197, 202, 207, 212, 222, 226, 290, 295, 301, 307, 308, 308, 311, 314, 321, 322, 323, 324, 328, 330, 336, 339, 348, 348, 352, 358, 360, 367, 377, 378, 382, 382, 397, 398, 410, 411, 415, 417, 428, 433, 438, 439, 441, 444, 447, 448, 456, 459, 463, 464, 466, 471, 474, 475, 479, 480, 486, 489, 498, 501, 502, 503, 510, 516, 517, 517, 530, 533, 540, 542, 558, 558, 860, 862, 863, 863, 866, 866, 871, 871, 873, 873, 878, 880, 881, 882, 885, 886, 890, 891, 897, 901, 925, 925, 930, 934], "q = (0, 0, 3/2) ≡ (0, 1, 1/2)": [75, 75, 77, 78, 78, 82, 89, 89, 89, 89, 95, 107, 119, 119, 119, 122, 122, 123, 136, 142, 144, 144, 145, 145, 153, 157, 157, 163, 163, 167, 204, 207, 207, 211, 211, 217, 287, 287, 294, 295, 295, 314, 314, 315, 315, 316, 327, 328, 330, 330, 331, 331, 334, 340, 347, 347, 362, 362, 370, 389, 394, 395, 406, 406, 416, 416, 420, 420, 431, 432, 434, 434, 448, 448, 449, 449, 458, 458, 460, 466, 466, 468, 469, 469, 474, 474, 488, 488, 494, 496, 512, 512, 514, 516, 516, 521, 540, 540, 542, 543, 544, 544, 861, 862, 862, 862, 864, 864, 874, 874, 874, 875, 875, 875, 880, 881, 883, 883, 883, 883, 916, 922, 922, 924, 927, 927]}, "dispersion_cm-1": {"(ζ, 0, 0)": {"ζ = 0": [0, 0, 0, 70, 70, 71, 79, 93, 93, 94, 94, 106, 111, 116, 116, 118, 118, 128, 128, 131, 131, 140, 140, "…", 908, 908, 915, 916, 917, 945], "ζ = 3/4*": [50, 51, 69, 71, 74, 80, 83, 85, 92, 93, 95, 97, 107, 111, 113, "…", 907, 920, 923, 931, 937], "ζ = 3/2": [41, 54, 63, 66, 79, 84, 86, 86, 90, 93, 98, 101, 102, 106, 116, "…", 914, 916, 921, 935, 935]}, "(ζ, ζ, 0)": {"ζ = 0": [0, 0, 0, 70, 70, 71, 79, 93, 93, 94, 94, 106, 111, 116, 116, 118, 118, 128, 128, 131, 131, 140, 140, "…", 908, 908, 915, 916, 917, 945], "ζ = 1/3*": [34, 39, 67, 73, 75, 81, 82, 85, 89, 93, 94, 99, 102, 110, 116, "…", 913, 915, 922, 929, 940], "ζ = 1/2": [41, 54, 63, 66, 79, 84, 86, 86, 90, 93, 98, 101, 102, 106, 116, "…", 914, 916, 921, 935, 935]}, "(0, 0, ζ)": {"ζ = 0": [0, 0, 0, 70, 70, 71, 79, 93, 93, 94, 94, 106, 111, 116, 116, 118, 118, 128, 128, 131, 136, 140, 140, 143, 143, "…", 904, 908, 908, 916, 917, 917, 937], "ζ = 3/4*": [63, 63, 64, 72, 72, 72, 81, 81, 92, 92, 93, 108, 113, 113, 113, 122, 123, 123, 127, 133, 133, 138, "…", 892, 892, 898, 898, 925, 927, 932, 932], "ζ = 3/2": [75, 75, 77, 78, 78, 82, 89, 89, 89, 89, 95, 107, 119, 119, 119, 122, 122, 123, 136, 142, 144, 144, "…", 883, 883, 883, 883, 916, 922, 922, 924, 927, 927]}}, "density_of_states": {"bin_width_cm-1": 50, "percent_of_modes": [1, 8, 10, 6, 3, 2, 13, 8, 9, 11, 9, 1, 0, 0, 0, 0, 0, 15, 5]}, "mean_frequency_cm-1": 426, "mean_frequency_by_element_cm-1": {"Li": 408, "Se": 337, "O": 456}, "debye_temperature_of_the_mean_frequency_K": 816, "widest_gap_cm-1": 283, "branch_groups": [{"branches": 36, "range_cm-1": [0, 240], "kinetic_energy_percent": {"O": 64, "Se": 29}}, {"branches": 66, "range_cm-1": [287, 574], "kinetic_energy_percent": {"Li": 50, "O": 44}}, {"branches": 24, "range_cm-1": [857, 945], "kinetic_energy_percent": {"O": 83, "Se": 16}}], "zero_point_energy_meV_per_atom": 79.1, "vibrational_free_energy_meV_per_atom": {"50 K": 79, "100 K": 77, "200 K": 69, "298 K": 54, "600 K": -25, "1000 K": -183}, "vibrational_entropy_J_per_K_mol_atoms": {"50 K": 1.4, "100 K": 4.6, "200 K": 11.4, "298 K": 17.6, "600 K": 31.7, "1000 K": 43.6}, "isochoric_heat_capacity_J_per_K_mol_atoms": {"50 K": 2.8, "100 K": 6.7, "200 K": 13.4, "298 K": 17.5, "600 K": 22.4, "1000 K": 23.9}, "isochoric_specific_heat_at_298_K_J_per_g_K": 0.78, "mean_on_site_force_constant_N_per_m": {"Li": 73, "Se": 993, "O": 278}, "rms_displacement_along_one_axis_at_298_K_Å": {"Li": 0.123, "Se": 0.093, "O": 0.121}, "rms_displacement_along_one_axis_at_0_K_Å": {"Li": 0.083, "Se": 0.039, "O": 0.065}, "rms_displacement_by_axis_at_298_K_Å": {"Li": {"c": 0.116, "perpendicular to c": 0.127}, "Se": {"c": 0.085, "perpendicular to c": 0.096}, "O": {"c": 0.111, "perpendicular to c": 0.125}}}, "structure": {"cell": {"a": 13.954, "c": 9.306}, "sites": [["Li", "18f", 0.0163, 0.2081, 0.0856], ["Li", "18f", 0.0196, 0.212, 0.4154], ["Se", "18f", 0.0147, 0.2126, 0.7503], ["O", "18f", 0.0039, 0.3244, 0.7486], ["O", "18f", 0.0786, 0.2086, 0.8967], ["O", "18f", 0.0812, 0.2094, 0.606], ["O", "18f", 0.1042, 0.215, 0.2501]], "relaxed_in": "r²SCAN", "starting_structure": "a measured one from the Crystallography Open Database"}, "ground_state": {"method": "r²SCAN", "program": "dft", "energy_above_hull_meV_per_atom": 0, "magnetic_order": "none"}, "notes_on_the_results": {"notes": ["The zone's boundary is listed only where a wave doubles the cell. The softest mode there has 49% of its kinetic energy on Se and 43% on O, and moves the atoms mostly perpendicular to c. O moves furthest."]}, "run_times": {"this_property": ["r²SCAN single point, 190 runs: from 9 s (42 atoms, 32 k-points) to 74 s (84 atoms, 16 k-points) on 16 vCPUs, summing to 1.9 h.", "r²SCAN DFPT permittivity and Born charges with their ground state (42 atoms, 3×3×3 k-mesh, further k-points of its own for the field's response): 48 s on 16 vCPUs (Intel Xeon).", "phonopy, phonon spectrum and thermal properties from given force constants (42 atoms): 10 s on 4 vCPUs (AMD EPYC).", "phonopy, phonon density of states from given force constants (42 atoms): 4 s on 4 vCPUs (AMD EPYC).", "phonopy, phonon dispersion from given force constants (42 atoms): 2 s on 4 vCPUs (AMD EPYC).", "Together these used 31 vCPU-hours."]}}